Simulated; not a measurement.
{"formula": "HfTiC", "space_group": "C2/m", "property": "relaxed structure and formation energy", "method": {"name": "r²SCAN", "program": "dft", "known_error": "On alloys and other crystals with few anions or none in our tests, it missed measured formation enthalpies by 0.05 eV per atom and volumes by 1.5% on average. Its competing phases and elements may have used one too. Put on one zero, their energies agreed within 0.13 meV per atom in nine of ten, but about one magnetic run in fifty ended in another state."}, "notes": ["A learned potential took the relaxation's first steps, and DFT finished it. No distortion of lower symmetry was looked for, except any that an order of spins or orbitals brings, so the crystal may be unstable against one.", "The values with spin–orbit coupling rest on a further run, with no atom moved. All the others leave it out.", "The hull is built from a list of measured and predicted phases of these elements, in the same method. Most of those were relaxed by a learned potential and then loosely by DFT, which in a few left the potential's cell as it was.", "In our tests the cohesive energies of 22 transition metals missed by 0.4 eV per atom on average, and a compound carries its elements' errors in proportion.", "The states at the Fermi level are averaged over about 0.1 eV.", "A label such as C1 counts that element's sites, in the structure's order.", "The formation energy is relative to hcp Hf, ω-Ti (lower in r²SCAN than its usual form) and graphite.", "Our list of phases has no other structure of this formula, so none was compared."], "values": {"formation_energy_eV_per_atom": -0.695, "energy_above_hull_meV_per_atom": 72, "cohesive_energy_eV_per_atom": 6.92, "band_gap_eV": 0.0, "states_at_fermi_level_per_eV_per_atom": 0.56, "unenhanced_sommerfeld_coefficient_mJ_per_K2_per_mol_of_atoms": 1.31, "density_g_per_cm3": 8.82, "volume_Å3_per_atom": 14.96, "magnetic_order": "none", "formation_energy_with_spin_orbit_eV_per_atom": -0.698, "band_gap_with_spin_orbit_eV": 0.0, "states_at_fermi_level_with_spin_orbit_per_eV_per_atom": 0.56, "dimensions_of_bonding": 3, "is_polar": false, "nearest_neighbours_Å": {"Ti–C": 2.15, "Hf–C": 2.22}, "neighbours": {"Hf": "3 C (2 at 2.22 and 1 at 2.23 Å), 7 Ti at 3.00 to 3.21 Å and 5 Hf (1 at 3.12, 2 at 3.17 and 2 at 3.27 Å)", "Ti": "3 C (2 at 2.15 and 1 at 2.17 Å), 5 Ti (1 at 2.89, 2 at 3.17 and 2 at 3.47 Å) and 7 Hf at 3.00 to 3.21 Å", "C1": "4 Ti at 2.15 Å and 2 Hf at 2.23 Å [CTi₄Hf₂ octahedron, angles 85 to 95°]", "C2": "2 Ti at 2.17 Å and 4 Hf at 2.22 Å [CTi₂Hf₄ octahedron, angles 86 to 94°]"}, "lowest_mixture_of_other_formulas": [{"formula": "Hf3C2", "space_group": "Fddd", "share_of_atoms": 0.463, "formation_energy_eV_per_atom": -0.929, "structure_is_from": "Alexandria"}, {"formula": "Ti3C2", "space_group": "Fddd", "share_of_atoms": 0.37, "formation_energy_eV_per_atom": -0.903, "structure_is_from": "Alexandria"}, {"formula": "HfTi2", "space_group": "P6/mmm", "share_of_atoms": 0.167, "formation_energy_eV_per_atom": -0.017, "structure_is_from": "OQMD"}], "energy_above_that_mixture_meV_per_atom": 72}, "structure": {"cell": {"a": 10.294, "b": 3.173, "c": 5.544, "beta": 97.59}, "sites": [["Hf", "4i", 0.1225, 0, 0.3622], ["Ti", "4i", 0.3903, 0, 0.1382], ["C", "2a", 0, 0, 0], ["C", "2d", 0, 0.5, 0.5]], "relaxed_in": "r²SCAN", "before_relaxation": {"source": "a calculated one from the Alexandria database", "space_group": "C2/m", "cell": {"a": 10.329, "b": 3.189, "c": 5.542, "beta": 98.15}, "sites": [["Hf", "4i", 0.1226, 0, 0.3641], ["Ti", "4i", 0.3896, 0, 0.1358], ["C", "2a", 0, 0, 0], ["C", "2d", 0, 0.5, 0.5]]}}, "notes_on_the_results": {"notes": ["No lower state came from starting with parallel or opposed spins."]}, "run_times": {"relaxation_and_ground_state": ["The learned potential PET-MAD, first guess at the structure, which DFT may not use (6 atoms): 15 s on 4 vCPUs (AMD EPYC).", "r²SCAN single point, 7 runs (6 atoms): from 8 s (384 k-points, light settings) to 24 s (384 k-points, spin-polarised, light settings) on 4 vCPUs (AMD EPYC), summing to 99 s.", "r²SCAN single point, 4 runs (12 atoms, 192 k-points, spin-polarised, light settings): 13 to 18 s each on 16 vCPUs (AMD EPYC), summing to 67 s.", "r²SCAN relaxation (6 atoms, 432 k-points, 6 steps): 10 s on 16 vCPUs (AMD EPYC).", "r²SCAN single point with band energies (6 atoms, 540 k-points, bands at 732 k-points): 12 s on 16 vCPUs (AMD EPYC).", "r²SCAN single point with density of states (6 atoms, 225 k-points, 1,800-point k-mesh for the density of states): 10 s on 16 vCPUs (AMD EPYC).", "r²SCAN+SOC single point with density of states (6 atoms, 225 k-points, 1,800-point k-mesh for the density of states): 18 s on 16 vCPUs (AMD EPYC).", "Together these used 39 vCPU-minutes."]}}